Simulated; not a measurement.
{"formula": "PtCu5Al2", "space_group": "Pbam", "property": "Bader charges", "method": {"name": "r²SCAN, with Bader's analysis of the density", "program": "our DFT code", "known_error": "In our tests on over 100 crystals, our DFT code's and VASP's mean charges of an element differed by 0.01 e in the median, and by about 0.3 e at most, in perchlorates, where our DFT code's match a calculation with all the electrons."}, "notes": ["Sites are numbered by element in the order of the structure's list, and are given only where an element's atoms differ by 0.05 e or more.", "A Bader charge is not an oxidation state: in a salt it's usually smaller, and in an alloy it also counts how the atoms share the space.", "Our own script averages the atoms' charges, and gives any maximum of the density on a bond between two like atoms of a non-metal or metalloid to those atoms.", "Electrons between the atoms, as in an electride, count as an atom's unless the density has a maximum there.", "The values leave out spin–orbit coupling."], "values": {"mean_charges_e": {"Pt": -1.92, "Cu": -0.32, "Al": 1.77}, "charges_of_unlike_sites_e": {"Cu1": -0.26, "Cu2": -0.35, "Cu3": -0.33}, "mean_basin_volumes_Å3": {"Pt": 22.2, "Cu": 13.0, "Al": 6.7}}, "structure": {"cell": {"a": 5.235, "b": 10.505, "c": 3.66}, "sites": [["Pt", "2a", 0, 0, 0], ["Cu", "2c", 0, 0.5, 0], ["Cu", "4g", 0.0108, 0.2543, 0], ["Cu", "4h", 0.2337, 0.6325, 0.5], ["Al", "4h", 0.2395, 0.877, 0.5]], "relaxed_in": "r²SCAN", "starting_structure": "a calculated one from the Alexandria database"}, "ground_state": {"method": "r²SCAN", "program": "our DFT code", "energy_above_hull_meV_per_atom": 49, "magnetic_order": "none"}, "run_times": {"this_property": ["Our DFT code, r²SCAN single point with Bader charges (16 atoms, 420 k-points): 23 s on 16 vCPUs (AMD EPYC)."]}}